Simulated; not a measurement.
{"film": "MoSi2", "face": "tetragonal MoSi₂(112)", "precursor": "Mo(C6H6)2", "co_reactants": ["SiH2I2"], "abbreviations": {"C6H6": "benzene, C6H6"}, "about": "A calculated cycle of thermal atomic layer deposition (ALD), in growth on one face of the film itself, so it says nothing of nucleation on another material. Its values are calculated, and use a measurement only where they say so. The precursor and the process may never have been tried, and volatility wasn't calculated. * marks an adsorbed species, (g) a gas and (s) a solid. Formulas show which atoms are joined, and no multiple bonds.", "caveat": "In rev-vdW-DF2's tests of this slab with Cl, CO and an adatom, a finer k-mesh than the energies' moved an energy of adsorption by up to 0.02 eV (1.8%), a wider cell (where the site was the same) by 0.03 eV (2.3%), and more held layers by 0.09 eV (7.4%), where the percentages are of those energies' mean size. Its outer atoms shift off their symmetric places, in patterns that lie within 0.02 eV a cell of one another. The film is taken to be this form of the crystal, though it may grow in another, or be amorphous.", "series": ["Thermal ALD on tetragonal MoSi₂(112) with SiH2I2, in which the metal's precursor changes", "Thermal ALD on tetragonal MoSi₂(112) from Mo(C6H6)2, in which the co-reactant changes", "Thermal ALD from Mo(C6H6)2 and SiH2I2, in which the film or its face changes"], "conditions": "Mo(C6H6)2 at 10 Pa for 2 s, then SiH2I2 at 100 Pa for 10 s, each followed by 5 s in vacuum.", "method": {"slab": "The slab was cut from the crystal at rev-vdW-DF2's lattice (a = 3.215, c = 7.867 Å), and is 8.3 Å thick, with its lowest 57% of atoms held and Si outermost. In rev-vdW-DF2 it had the lowest surface energy of 19 endings of 9 low-index faces that aren't polar, each in its smallest cell, at chemical potentials midway between those of the film's equilibria with its two neighbouring solids.", "dft": "Plane-wave PAW DFT in our DFT code. Each adsorbed fragment and each step was calculated alone on a slab about 11 to 14 Å wide. Learned potentials proposed poses and paths, and rev-vdW-DF2 gave the structures and the adsorbates' harmonic vibrations. r²SCAN+rVV10, optB88-vdW and RPBE are single points on those. optB88-vdW is close kin to rev-vdW-DF2, so their agreement shows little. RPBE has no dispersion, and can leave a molecule unbound on those structures, which acts as a false barrier to its landing, so its kinetics means little for bulky precursors.", "network": "The steps were listed by rule: the loss of each ligand, the scissions of small fragments, chosen transfers of H and of ligands, and the ways to volatile products. A step outside that list may be faster. A metal complex or silane that any of our cycles doses is taken only in the pose in which it lands, even where a step makes it on the face. Some have a form that is lower by 0.2 to about 2 eV, so such a step can be far too slow. A larger ligand breaks down only by the one or two routes that a rough search with the learned potential PET-MAD found easiest, and takes H in one order. That choice matters: for one Ru precursor, adding other cycles' carbon fragments cut the growth 7 to 600 times, and the precursor's own deposition thousands of times.", "rates": "Harmonic transition-state theory, on the adsorbates' own modes less a saddle's lowest, with those under 50 cm⁻¹ raised to that, and ideal gases with their full entropy. There's no tunnelling, and equivalent paths count once. Diffusion and a molecule's landing in its adsorbed state are assumed to have no barrier. An atom joins or leaves a solid, with no barrier, as a bare adatom. On a flat face a lone one usually lies well above the solid, so the last ligand may leave more easily at a real step or island. A metal atom can also do so with one of the face's O, as at a kink, and in a further run with one halogen. Either can give etching, which may or may not be real. Where DFT's layers of a compound film's own elements, or of Al or Zn, gather into islands, atoms also pass straight between those and the solids, which can speed etching as well as growth, though a step's values are a lone adatom's. Other atoms first have to leave theirs.", "simulation": "Our own mean-field rate equations, with 15 sites a nm² and nothing fitted to measurements, ran from the clean face for up to 100 cycles. Residues can go on building up for thousands, so even a growth that isn't marked as still changing may later fall, or stop. By-products never return, one with a metal, Si or B but no C or H leaves no faster than its vapour pressure in that functional allows (where it isn't also a reactant, and the calculated solids and 100 Pa of O2 can make it up; RPBE's is often many powers of ten above the others', and can give false etching), and the face keeps its structure. In a cycle, residues stay on top and block the face, and a solid that their chemical potentials favour is only noted. The precursor was also run by itself, on the steps that all its cycles on this face share, and once more with its metal's carbides, nitrides, oxides and phosphides free to grow and one atomic layer of the film within reach. Any carbon of its own can also become graphite, with no barrier, in a third such run, and in no other. In those three its own O, and its N except on a nitride, are crowded as its other fragments are. No other solid has a surface of its own, so the model can miss the growth of an oxide that ends a real window. The cycles ended sooner only where they repeated exactly, or were very slow to integrate. Any others are marked as still changing if their deposit varied by over 5% plus 0.005 atoms a nm² in the last 30, unless they swing. A swing's mean can depend on the time steps. The metal and each calculated compound of the film's two elements can grow, with no barrier to nucleation or to mixing, though a bare metal atom reaches a compound only through its pure solid, and one atomic layer of the earlier film can react in each cycle, or in the whole of a reactant's run by itself. Many windows rest on that depth. Si or B that nothing takes up stays adsorbed, so its dose limits itself by assumption. Bare foreign adatoms that are under 1e-20 a site name no solid, unless the face also holds islands of them, or bare carbon chains.", "crowding": "A fragment's binding weakens as in DFT's layers of it, or of one with the same two or more atoms other than H, and steeply beyond the densest, which a small cell can make too sharp for a large ligand. Any other, and NH3, is raised by the layer's spreading pressure times its van der Waals footprint, and if it's volatile by at most its binding. Any attraction in DFT's layers is left out, unless single atoms gather into islands. A gas with a calculated vapour pressure counts as volatile above 1e-4 Pa, a sharp switch that can itself start or stop the growth. Only this cycle's own layers lend their curves, so another cycle on this face may crowd the same fragment differently. A molecule that may lie on top of the layer takes almost no room, so one that evaporates slowly can pile up past a layer. A metal complex's saddle is raised as its reactants are, and any other by the mean of its two sides. There are no hydrogen bonds between unlike species, so NH3 and H2O are hindered too much. In 5678 of our rev-vdW-DF2 calculations of a fragment or a saddle in a layer of another, made after this rule was chosen, the mean rise was 0.52 eV, and 0.80 eV by this rule, whose mean error was 0.50 eV (77% of the rises' mean size). 40% of those layers were of O, CO, Cl or F, and 75% on pure metals. A full layer can jam, since a step's products need their whole size in it, which can give a false lack of growth. Growth can be very sensitive to those sizes: making one residue 7% smaller cut one cycle's a hundredfold, and giving fragments that differ only in H their own sizes, in place of one, moved some onsets by over 200 K, in several functionals alike. The model also assumes that H crowds only H, that bare metal atoms crowd only each other, that a co-reactant's own O, N, halogen, Si, B, Al or Zn species crowd only each other (but for O beside a halide or oxide precursor), and that all the rest crowd each other. In DFT's layers those groups do crowd each other. The assumption stands in for a real layer's defects and for reactions on top of it, so the groups' amounts can add up to more than a real face holds. One further run has a single group. Where a layer was calculated in two cells, and its lone fragment binds more strongly in the wider one than in the narrower, that gain is left out, as is any smaller repulsion."}, "checks_against_measurements": ["This model missed our pass mark against published processes (70% of each outcome right, and temperatures within 50 K, better than guessing their median and 75% in order). So did an earlier version, whose cases guided its changes. It ran at its own doses, on flat faces, and is fitted to no case, but wasn't built blind to any. Growth counted, self-limited or not, at any temperature that the paper tried, unless one foreign solid stayed favoured. The figures are rev-vdW-DF2's. Its new cases are too few for a pass. Of 6 processes that grew the metal, it grew it in 3, but all of those are just old cases with one more dose. In 6 that grew an oxide or a nitride, it grew no metal, but nothing else either. For 7 precursors, its temperatures of decomposition were a mean 219 K from the published ones (42% of the absolute temperature; +162 K with its sign), or 120 K (23%; +40 K) if their carbon can become graphite, against 85 K for guessing their median. Many of the published ones are only upper bounds, and one is disputed. On the old cases, which are no test of the changes, it grew the metal in 19 of the 24 that did (RPBE in 4, and rev-vdW-DF2 in 2 if every adsorbate crowds every other), and wrongly in 3 of the 11 that didn't. It was off by 78 K (16%; +58 K) in 18 lowest reported temperatures of growth, against 47 K for guessing, and by 267 K (50%; +255 K) in 8 of decomposition, or 126 K (24%; +37 K) with graphite, against 86 K. Temperatures outside 50 to 650 °C count as those ends, and without graphite 9 of the 15 precursors didn't decompose below 650 °C. Most of the processes that grew the metal burn the ligands of Ru, Rh or Ir, and none confirms the model's growth from a chloride, or of a silicide or an aluminide.", "Against the tabulated enthalpies of 26 whole reactions of 12 precursors (halides, carbonyls and RuO₄), for each molecule of precursor, the mean absolute error was 1.57 eV (47% of the mean size) in rev-vdW-DF2, 1.59 (47%) in r²SCAN+rVV10, 1.94 (57%) in optB88-vdW and 1.76 (52%) in RPBE. Every one was too far uphill in every method, so the methods' spread doesn't show this error. VASP repeated three of them in all but RPBE, and was a further 0.05 to 0.36 eV uphill (2% to 13% of the error). In rev-vdW-DF2, 93 differences between them of over 0.3 eV (5.1 on average) were 15% off, and 95% had the right sign. So rev-vdW-DF2 missed our pass mark (0.5 eV and 15%). For 3 that burn two precursors' ligands, the mean absolute error was 5.53 eV (8.9% of the mean size) in rev-vdW-DF2, 4.46 (7.1%) in r²SCAN+rVV10, 5.67 (9.1%) in optB88-vdW and 4.88 (7.8%) in RPBE. So rev-vdW-DF2 missed our pass mark (the same).", "Against 15 barriers of small molecules on Ru, Rh, Ir and NiAl, derived from measurements (three are those of functionals that match molecular beams, one of them RPBE), the mean absolute error was 0.41 eV (46% of the mean size) in rev-vdW-DF2, 0.50 (55%) in r²SCAN+rVV10, 0.35 (39%) in optB88-vdW and 0.16 (18%) in RPBE. On average rev-vdW-DF2 put the 7 from the gas 0.56 eV (77%) too low, the 5 splittings on the surface 0.29 eV (31%) too low and the 3 recombinations 0.28 eV (22%) too high. In rev-vdW-DF2, 29 differences between them of over 0.2 eV (0.87 on average) were 58% off, and 86% had the right sign. So rev-vdW-DF2 missed our pass mark (0.2 eV and 25%, with differences under 50% off and 85% right in sign). RPBE met it. Trends between faces are barely tested. No measured case had a halogen, a precursor or a large ligand, or was on Mo or a silicide.", "Against 9 binding energies of H, O and small molecules on Ru, Rh and Ir, derived from measurements, the mean absolute error was 0.33 eV (29% of the mean size) in rev-vdW-DF2, 0.49 (43%) in r²SCAN+rVV10, 0.33 (29%) in optB88-vdW and 0.29 (25%) in RPBE. In rev-vdW-DF2, all of them were too strong. RPBE's error is mostly that of NH₃ and two alkanes, which it binds too weakly or not at all. In rev-vdW-DF2, 7 differences between them of over 0.2 eV (0.61 on average) were 25% off, and 100% had the right sign. So rev-vdW-DF2 missed our pass mark (0.2 eV and 25%, with differences under 50% off and 85% right in sign). Trends between faces are barely tested. No measured case had a halogen, a precursor or a large ligand, or was on Mo or a compound."], "this_network": {"fragments": 65, "steps": {"with a saddle": 76, "with no saddle on their lowest proposed path": 2, "with an estimated top": 4}, "layers": 12}, "how_steps_are_given": "Each functional's list is the reaction energy and the barrier (electronic, in eV), and log10 of the rate constant per second at 200, 300 and 400 °C. All are for the bare face, and count from reactants that lie apart, so crowding changes them. A rate is the constant times each reactant's coverage, and a landing's is for one site at its dose's pressure. The bonds and the prefactor are rev-vdW-DF2's, and the prefactor goes with the electronic barrier at 300 °C. The lists of fastest steps rank only scissions, chosen transfers and desorption, and not additions or most other reverse steps, which may be faster.", "cycle": {"simulation": "rev-vdW-DF2's at 400 °C", "outcome": "self-limited growth", "its last cycle's balance for each Mo atom, to two figures, without traces but with side reactions, which an endless supply of gas can make huge": "Mo(C6H6)2(g) + 4.4 SiH2I2(g) → MoSi2(s) + 2 C6H6(g) + 2.4 SiI2(g) + 2.4 H2(g) + 4 HI(g)", "route": "One closed route along that cycle's net flows, for one unit of MoSi2. Others run beside it, so its net reaction needn't be the balance.", "net": {"reaction": "Mo(C6H6)2(g) + 2 SiH2I2(g) → MoSi2(s) + 2 C6H6(g) + 4 HI(g)", "electronic energy, and free energy at 200, 300 and 400 °C with each gas at 1 bar, in eV": {"rev-vdW-DF2": [-0.61, -2.57, -2.94, -3.31], "r²SCAN+rVV10": [-0.49, -2.44, -2.81, -3.19], "optB88-vdW": [-0.22, -2.17, -2.55, -2.92], "RPBE": [-0.78, -2.73, -3.1, -3.48]}, "agreement": "The functionals agree on the sign at 300 °C, where they differ by up to 0.55 eV, or 19% of its mean size.", "by_other_methods": {"about": "Enthalpy at 298 K, partly from measurement. The gases and the solid's free atoms are in each method, in Gaussians, with rev-vdW-DF2's vibrations. The atoms condense by their elements' measured enthalpies of sublimation (CRC Handbook, 2000), and a compound forms from its elements in rev-vdW-DF2. It has no spin–orbit coupling, whose lowering of a heavy atom would put deposition further downhill. No rate or simulation uses it. Against the tabulated enthalpies of 12 reductions of gaseous halides and oxides by H₂, the mean absolute error was 0.46 eV (20% of the mean size) in ωB97M-V, 0.55 (23%) in ωB97M(2) and 0.35 (15%) in CCSD(T). So ωB97M-V missed our pass mark (0.5 eV and 15%). On the 26 reactions by which the slabs' methods were checked, the mean absolute error was 0.72 eV (21% of the mean size) in ωB97M-V, 0.85 (25%) in ωB97M(2) and 0.32 (9.4%) in CCSD(T). On the 3 that burn ligands, the mean absolute error was 1.68 eV (2.7% of the mean size) in ωB97M-V, 1.68 (2.7%) in ωB97M(2) and 0.32 (2.1%) in CCSD(T) (on the 1 that gave a value). No scored case had Rh or Ir.", "enthalpy_at_25_°C_eV": {"CCSD(T)": -1.06, "ωB97M-V": -1.34, "ωB97M(2)": -0.46}}}, "doses": [{"dose": "Mo(C6H6)2", "sum": "Mo(C6H6)2(g) + 2 Si* → MoSi2(s) + 2 C6H6(g)", "steps": [{"step": "Mo(C6H6)2(g) → Mo(C6H6)2*", "rev-vdW-DF2": [-1.04, 0.0, 3.7, 3.7, 3.6], "r²SCAN+rVV10": [-1.11, 0.0, 3.7, 3.7, 3.6], "optB88-vdW": [-1.15, 0.0, 3.7, 3.7, 3.6], "RPBE": [0.18, 0.18, -3.2, -2.6, -2.1]}, {"step": "Mo(C6H6)2* → Mo(cyclo[CCHCHCHCHCH])(C6H6)* + H*", "note": "Its lowest proposed path had no saddle. Any further barrier is the height of a pose on that path over the lowest one.", "rev-vdW-DF2": [-1.95, 0.56, 7.8, 8.7, 9.3], "r²SCAN+rVV10": [-2.23, 0.47, 8.8, 9.5, 10.0], "optB88-vdW": [-2.04, 0.62, 7.2, 8.2, 8.8], "RPBE": [-1.79, 0.61, 7.3, 8.3, 8.9], "log10_prefactor": 13.6}, {"step": "Mo(cyclo[CCHCHCHCHCH])(C6H6)* → Mo(C6H6)* + cyclo[CCHCHCHCHCH]*", "note": "Its top isn't a converged saddle, but is held where a learned potential's was.", "rev-vdW-DF2": [-1.55, 5.4, 6.7, 7.6], "r²SCAN+rVV10": [-1.63, 0.77, 4.5, 5.9, 6.9], "optB88-vdW": [-1.39, 0.67, 5.6, 6.9, 7.7], "RPBE": [-1.75, 0.64, 5.9, 7.1, 7.9], "log10_prefactor": 12.7}, {"step": "Mo(C6H6)* → Mo(cyclo[CCHCHCHCHCH])* + H*", "rev-vdW-DF2": [-0.16, 1.92, -5.6, -2.3, 0.0], "r²SCAN+rVV10": [-0.24, 2.02, -6.7, -3.2, -0.8], "optB88-vdW": [-0.17, 1.93, -5.7, -2.4, -0.1], "RPBE": [-0.12, 1.96, -6.0, -2.7, -0.3], "bonds_at_the_saddle": "C–H 1.84 Å", "log10_prefactor": 14.6}, {"step": "Mo(cyclo[CCHCHCHCHCH])* → Mo* + cyclo[CCHCHCHCHCH]*", "note": "Its top is the highest of several saddles.", "rev-vdW-DF2": [1.58, 1.76, -4.9, -1.6, 0.7], "r²SCAN+rVV10": [1.67, 1.9, -6.3, -2.8, -0.4], "optB88-vdW": [1.35, 1.62, -3.4, -0.4, 1.7], "RPBE": [0.93, 1.71, -4.3, -1.2, 1.1], "bonds_at_the_saddle": "Mo–C 2.37 Å", "log10_prefactor": 13.9}, {"step": "cyclo[CCHCHCHCHCH]* + H* → C6H6*", "times": "2", "rev-vdW-DF2": [0.31, 1.61, -3.4, -0.5, 1.5], "r²SCAN+rVV10": [0.42, 1.77, -5.1, -1.9, 0.3], "optB88-vdW": [0.4, 1.7, -4.4, -1.4, 0.8], "RPBE": [0.83, 1.71, -4.5, -1.4, 0.7], "bonds_at_the_saddle": "C–H 1.39 Å", "log10_prefactor": 13.6}, {"step": "C6H6* → C6H6(g)", "times": "2", "rev-vdW-DF2": [0.87, 0.87, 8.4, 9.9, 10.9], "r²SCAN+rVV10": [0.94, 0.94, 7.6, 9.2, 10.3], "optB88-vdW": [0.87, 0.87, 8.3, 9.8, 10.9], "RPBE": [-0.23, 0.0, 13.0, 13.1, 13.1], "log10_prefactor": 17.5}, {"step": "Mo* → Mo(s)", "reaction_energy_eV": {"rev-vdW-DF2": -0.7, "r²SCAN+rVV10": -0.64, "optB88-vdW": -0.71, "RPBE": -0.48}}, {"step": "1/2 Mo(s) + Si* → 1/2 MoSi2(s)", "times": "2", "reaction_energy_eV": {"rev-vdW-DF2": -0.72, "r²SCAN+rVV10": -0.85, "optB88-vdW": -0.66, "RPBE": -0.72}}]}, {"dose": "SiH2I2", "sum": "2 SiH2I2(g) → 4 HI(g) + 2 Si*", "steps": [{"step": "SiH2I2(g) → SiH2I2*", "times": "2", "rev-vdW-DF2": [-0.64, 0.0, 4.7, 4.6, 4.6], "r²SCAN+rVV10": [-0.65, 0.0, 4.7, 4.6, 4.6], "optB88-vdW": [-0.71, 0.0, 4.7, 4.6, 4.6], "RPBE": [0.17, 0.17, -1.6, -1.0, -0.6]}, {"step": "SiH2I2* → SiHI2* + H*", "times": "2", "rev-vdW-DF2": [-1.22, 0.23, 10.7, 11.0, 11.2], "r²SCAN+rVV10": [-1.36, 0.29, 10.0, 10.4, 10.7], "optB88-vdW": [-1.23, 0.26, 10.3, 10.7, 11.0], "RPBE": [-1.18, 0.32, 9.7, 10.2, 10.5], "bonds_at_the_saddle": "Si–H 1.58 Å", "log10_prefactor": 13.0}, {"step": "SiHI2* → SiHI* + I*", "times": "2", "rev-vdW-DF2": [-0.49, 0.01, 12.3, 12.3, 12.3], "r²SCAN+rVV10": [-0.57, 0.09, 11.4, 11.5, 11.7], "optB88-vdW": [-0.42, 0.15, 10.8, 11.0, 11.2], "RPBE": [-0.45, 0.17, 10.5, 10.8, 11.0], "bonds_at_the_saddle": "Si–I 2.75 Å", "log10_prefactor": 12.3}, {"step": "SiHI* → SiH* + I*", "times": "2", "rev-vdW-DF2": [-0.33, 0.13, 11.6, 11.8, 12.0], "r²SCAN+rVV10": [-0.4, 0.18, 11.0, 11.3, 11.6], "optB88-vdW": [-0.25, 0.2, 10.8, 11.2, 11.4], "RPBE": [-0.38, 0.17, 11.2, 11.5, 11.7], "bonds_at_the_saddle": "Si–I 2.96 Å", "log10_prefactor": 12.9}, {"step": "SiH* → Si* + H*", "times": "2", "rev-vdW-DF2": [-0.4, 0.44, 8.8, 9.6, 10.1], "r²SCAN+rVV10": [-0.34, 0.53, 7.9, 8.8, 9.5], "optB88-vdW": [-0.42, 0.46, 8.6, 9.4, 10.0], "RPBE": [-0.44, 0.44, 8.8, 9.6, 10.1], "bonds_at_the_saddle": "Si–H 1.57 Å", "log10_prefactor": 13.4}, {"step": "Si* + I* → SiI*", "times": "4", "rev-vdW-DF2": [0.55, 0.62, 5.3, 6.4, 7.2], "r²SCAN+rVV10": [0.53, 0.64, 5.0, 6.2, 7.1], "optB88-vdW": [0.57, 0.58, 5.7, 6.8, 7.5], "RPBE": [0.57, 4.6, 5.8, 6.7], "bonds_at_the_saddle": "Si–I 2.60 Å", "log10_prefactor": 11.9}, {"step": "SiI* + H* → HI* + Si*", "times": "4", "note": "Its top isn't a converged saddle, but is held where a learned potential's was.", "rev-vdW-DF2": [1.23, 1.25, 0.4, 2.6, 4.2], "r²SCAN+rVV10": [1.45, 1.49, -2.2, 0.5, 2.3], "optB88-vdW": [1.24, 1.3, -0.1, 2.2, 3.8], "RPBE": [1.25, 1.4, -1.3, 1.2, 3.0], "log10_prefactor": 13.6}, {"step": "HI* → HI(g)", "times": "4", "rev-vdW-DF2": [0.33, 0.33, 11.5, 11.9, 12.2], "r²SCAN+rVV10": [0.34, 0.34, 11.4, 11.8, 12.2], "optB88-vdW": [0.37, 0.37, 11.0, 11.6, 11.9], "RPBE": [-0.06, 0.0, 13.0, 13.1, 13.1], "log10_prefactor": 14.8}]}]}, "competing_reactions": {"fastest_steps_of_each_reactant_and_ligand": {"Mo(C6H6)2*": [{"step": "Mo(C6H6)2* → Mo(cyclo[CCHCHCHCHCH])(C6H6)* + H*", "values": "as above"}, {"step": "Mo(C6H6)2* → Mo(C6H6)2(g)", "rev-vdW-DF2": [1.04, 1.04, 6.9, 8.6, 9.8], "r²SCAN+rVV10": [1.11, 1.11, 6.2, 8.0, 9.2], "optB88-vdW": [1.15, 1.15, 5.8, 7.7, 8.9], "RPBE": [-0.18, 0.0, 13.0, 13.1, 13.1], "log10_prefactor": 17.8}, {"step": "Mo(C6H6)2* → Mo(C6H6)* + C6H6*", "note": "Its top isn't a converged saddle, but is held where a learned potential's was.", "rev-vdW-DF2": [-3.19, -8.3, -4.6, -1.9], "r²SCAN+rVV10": [-3.44, 2.14, -8.7, -4.9, -2.2], "optB88-vdW": [-3.04, 2.06, -7.8, -4.2, -1.6], "RPBE": [-2.7, 2.03, -7.5, -3.9, -1.4], "log10_prefactor": 14.0}], "SiH2I2*": [{"step": "SiH2I2* → SiH2I2(g)", "rev-vdW-DF2": [0.64, 0.64, 10.6, 11.6, 12.3], "r²SCAN+rVV10": [0.65, 0.65, 10.5, 11.5, 12.2], "optB88-vdW": [0.71, 0.71, 9.9, 11.0, 11.7], "RPBE": [-0.17, 0.0, 13.0, 13.1, 13.1], "log10_prefactor": 17.2}, {"step": "SiH2I2* → SiHI2* + H*", "values": "as above"}, {"step": "SiH2I2* → SiH2I* + I*", "rev-vdW-DF2": [-1.33, 0.18, 10.6, 10.9, 11.1], "r²SCAN+rVV10": [-1.47, 0.22, 10.2, 10.5, 10.8], "optB88-vdW": [-1.35, 0.23, 10.1, 10.5, 10.7], "RPBE": [-1.36, 0.19, 10.5, 10.8, 11.0], "bonds_at_the_saddle": "Si–I 2.63 Å", "log10_prefactor": 12.5}], "C6H6*": [{"step": "C6H6* → C6H6(g)", "values": "as above"}, {"step": "C6H6* → cyclo[CCHCHCHCHCH]* + H*", "rev-vdW-DF2": [-0.31, 1.3, 2.0, 4.3, 5.8], "r²SCAN+rVV10": [-0.42, 1.35, 1.5, 3.8, 5.4], "optB88-vdW": [-0.4, 1.31, 1.9, 4.1, 5.7], "RPBE": [-0.83, 0.88, 6.5, 7.9, 8.9], "bonds_at_the_saddle": "C–H 1.39 Å", "log10_prefactor": 15.7}]}, "the_precursor_alone": {"about": "One dose and purge of the precursor on the clean face at 400 °C, in rev-vdW-DF2's simulation.", "gases_given_off_less_taken_up_per_nm2": {"Mo(C6H6)2(g)": -2.3, "C6H6(g)": 2.2, "H2(g)": 1.2}, "left_on_each_nm2": {"Mo(cyclo[CCHCHCHCHCH])*": 2.4, "H*": 0.083, "cyclo[CCHCHCHCHCH]*": 0.078}, "one_of_its_routes": "Mo(C6H6)2(g) → Mo(cyclo[CCHCHCHCHCH])* + C6H6(g) + 1/2 H2(g)", "steps": [{"step": "Mo(C6H6)2(g) → Mo(C6H6)2*", "values": "as above"}, {"step": "Mo(C6H6)2* → Mo(cyclo[CCHCHCHCHCH])(C6H6)* + H*", "values": "as above"}, {"step": "Mo(cyclo[CCHCHCHCHCH])(C6H6)* → Mo(C6H6)* + cyclo[CCHCHCHCHCH]*", "values": "as above"}, {"step": "Mo(C6H6)* → Mo(cyclo[CCHCHCHCHCH])* + H*", "values": "as above"}, {"step": "cyclo[CCHCHCHCHCH]* + H* → C6H6*", "values": "as above"}, {"step": "C6H6* → C6H6(g)", "values": "as above"}, {"step": "2 H* → H2*", "times": "1/2", "rev-vdW-DF2": [0.98, 1.68, -3.9, -0.9, 1.2], "r²SCAN+rVV10": [1.19, 1.86, -5.8, -2.5, -0.1], "optB88-vdW": [1.0, 1.76, -4.7, -1.6, 0.6], "RPBE": [0.97, 1.75, -4.6, -1.5, 0.7], "bonds_at_the_saddle": "H–H 0.95 Å", "log10_prefactor": 13.8}, {"step": "H2* → H2(g)", "times": "1/2", "rev-vdW-DF2": [0.06, 0.06, 11.5, 11.4, 11.4], "r²SCAN+rVV10": [0.06, 0.06, 11.5, 11.5, 11.4], "optB88-vdW": [0.08, 0.08, 11.3, 11.3, 11.2], "RPBE": [-0.02, 0.0, 12.3, 12.1, 12.0], "log10_prefactor": 12.0}]}, "by_thermodynamics": {"about": "Each reactant's most favourable overall reaction by itself or with the film, whatever its rate, among the calculated solids and this network's gases, by rev-vdW-DF2's free energy at 300 °C.", "Mo(C6H6)2": {"reaction": "8/3 MoSi2(s) + Mo(C6H6)2(g) → 11/3 MoC(s) + 16/3 SiC(s) + 3 CH4(g)", "electronic energy, and free energy at 200, 300 and 400 °C with each gas at 1 bar, in eV": {"rev-vdW-DF2": [-5.93, -7.23, -7.42, -7.61], "r²SCAN+rVV10": [-6.38, -7.68, -7.87, -8.06], "optB88-vdW": [-6.71, -8.01, -8.2, -8.39], "RPBE": [-3.21, -4.51, -4.71, -4.9]}, "agreement": "The functionals agree on the sign at 300 °C, where they differ by up to 3.49 eV, or 50% of its mean size."}, "SiH2I2": {"reaction": "SiH2I2(g) → 1/2 Si(s) + 1/2 SiI4(g) + H2(g)", "electronic energy, and free energy at 200, 300 and 400 °C with each gas at 1 bar, in eV": {"rev-vdW-DF2": [-0.11, -0.29, -0.32, -0.35], "r²SCAN+rVV10": [-0.06, -0.24, -0.27, -0.3], "optB88-vdW": [-0.1, -0.27, -0.3, -0.34], "RPBE": [0.06, -0.11, -0.14, -0.17]}, "agreement": "The functionals agree on the sign at 300 °C, where they differ by up to 0.18 eV, or 70% of its mean size."}}, "decomposition_in_the_gas": {"method": "Single points in Gaussian bases in our DFT code, on PBE0-D3(BJ) structures, for the single steps that a search with the learned potential OrbMol-v2 found likeliest. Saddles have transition-state theory's rates, and bonds that break without one a ceiling, from rejoining at every collision. The rates are for 10 Pa of the vapour in 100 Pa of N2, and are forward ones alone, so less is lost where the products rejoin. Surfaces, chains and routes of several steps aren't counted, and can be far faster. Against 5 measured rates of silanes' and aluminium alkyls' eliminations at high pressure, the rates were off by a mean factor of 18.1 in ωB97M-V, 19.8 in PBE0-D3(BJ) and 86.0 in r²SCAN-D4. As free-energy barriers, in ωB97M-V, 8 differences between them of over 0.2 eV (0.68 on average) were 29% off, and 100% had the right sign. So ωB97M-V missed our pass mark (tenfold, with differences under 50% off and 85% right in sign). No transition metal's rate was checked, nor the slowing at low pressure. These rates aren't in the simulation.", "Mo(C6H6)2": {"fastest_at_400_°C": "Mo(C6H6)2 → Mo(C6H6) + C6H6", "doubts": ["Some of these results are doubtful; see the notes after them."], "log10 of a ceiling on the calculated channels' forward rate per second at 200, 300 and 400 °C": {"ωB97M-V": [-17.1, -10.8, -6.5], "PBE0-D3(BJ)": [-18.5, -12.0, -7.5], "r²SCAN-D4": [-19.0, -12.4, -7.8], "ωB97M(2)": [-22.4, -15.2, -10.2], "CCSD(T)": [-21.3, -14.3, -9.4]}, "notes_on_the_results": {"doubts": ["ωB97M-V's energy of Mo(C6H6)2 → Mo(C6H6) + C6H6 is 38 kJ/mol below CCSD(T)'s 370 (both electronic), so the main value is unsure."]}}, "SiH2I2": {"fastest_at_400_°C": "SiH2I2 → SiHI + HI", "log10 of the calculated channels' forward rate per second at 200, 300 and 400 °C": {"ωB97M-V": [-13.2, -8.7, -5.7], "PBE0-D3(BJ)": [-14.2, -9.5, -6.2], "r²SCAN-D4": [-14.1, -9.3, -6.1], "ωB97M(2)": [-13.8, -9.3, -6.1], "CCSD(T)": [-13.5, -9.0, -5.8]}}}}, "simulated_growth": {"about": "Simulated every 25 °C. Growth is the metal's atoms a nm² in the last cycle, and counts from 0.15. It's unlimited, as in chemical vapour deposition, if it's over 30 or if a dose of the precursor by itself still deposits over a quarter as much after 200 to 1,900 s of it, on the shared steps, which lack any traps or routes that this cycle's add. That deposit may then still be changing, by tenfold or more. What one reactant deposits otherwise is named at about that share, and etching is a net loss of the metal. Such rates assume an endless supply of gas. Self-limited growth needn't be saturated, since the cycle may clear the residues that stop a reactant by itself. A window is where growth is self-limited, the metal's share of the deposit is within 9 at.% of the film's, the precursor doesn't go on depositing with its residues, and no foreign solid is named. One is named only if it's favoured at the end of every dose (in unlimited growth, of the precursor's), among the elements and the incomplete set of compounds, nearly all binary, that were calculated. The face also has to hold over one atom a nm² of each of its foreign elements, even if only in whole ligands, so a solid may be favoured within a window too. Of several, the one that gains most for each of its atoms is named, though another may be more stable. All four functionals put every checked deposition from a halide, a carbonyl or RuO4 too far uphill, by about half of its enthalpy's mean size, so a lack of growth, or etching, may be false even where they agree.", "doubt": "Any metal from the precursor by itself grows at this compound face's rates, though it would soon cover the face, so such growth may be false. The precursor's carbon has no sink in the model's main runs, so any that stays shuts the face, and limits the growth by assumption. A lack of deposition by the precursor alone, or a window's upper end, is therefore no sign that it's stable. In the other limit, if its carbon can also become graphite with no barrier, which may be too easy, the precursor alone still stops up to 650 °C in rev-vdW-DF2. Other residues, or fragments that don't reach bare C, can still shut the face, so that is no sign of stability either. Near or below the simulated amounts of Si*, DFT's layers rebuild the face or react, so their saturation is unsure, and a real face may go on reacting. Whether rev-vdW-DF2 has a window rests on which adsorbates are assumed to crowd each other.", "rev-vdW-DF2": {"outcomes": {"50 to 200 °C": "no growth of MoSi2", "225 to 275 °C": "no growth of MoSi2, with solid SiC favoured", "300 to 350 °C": "self-limited growth, with solid SiC favoured", "375 to 650 °C": "self-limited growth"}, "°C": [100, 150, 200, 250, 300, 350, 400], "Mo in a cycle": [0, 0, 0, 0.0065, 0.19, 1.4, 2.8], "Si in a cycle": [0, 0, 0, 0.013, 0.38, 2.8, 5.6], "Mo from the precursor alone, with no sink for its carbon": [0, 0, 0, 0, 0, 0, 0], "Mo from the precursor alone, if its residues can form solids, and its carbon graphite, with no barrier": [0, 0, 0, 0, 0, 0, 0], "C left in broken ligands by its first dose": [7.8, 7.8, 7.8, 7.7, 7.0, 8.1, 14], "at_275_°C_where_the_cycles_give_no_growth": {"left_on_each_nm2": {"Si*": 14, "Mo(C6H6)*": 1.9, "H*": 1.1, "Mo(cyclo[CCHCHCHCHCH])*": 0.41}, "most_limiting_step": "Mo(C6H6)* → Mo(cyclo[CCHCHCHCHCH])* + H*, in the dose and purge of SiH2I2. Its barrier on the bare face is 1.92 eV. Made ten times faster both ways, it raises the growth a few cycles later from 0.041 to 0.14, the most of 17 tried that pile up no residue. Over the last 20 of 200 more cycles the mean growth is 0.12 with that haste, and 0.041 without."}}, "r²SCAN+rVV10": {"°C": [100, 150, 200, 250, 300, 350, 400], "Mo in a cycle": [0, 0, 0, 0, 0.018, 0.25], "Si in a cycle": [0, 0, 0, 0, 0.036, 0.5], "Mo from the precursor alone, with no sink for its carbon": [0, 0, 0, 0, 0, 0.0071, 0], "Mo from the precursor alone, if its residues can form solids, and its carbon graphite, with no barrier": [0, 0, 0, 0, 0, 0.0071, 0], "C left in broken ligands by its first dose": [7.8, 7.8, 7.8, 7.8, 7.8, 7.5, 11], "at_325_°C_where_the_cycles_give_no_growth": {"left_on_each_nm2": {"Si*": 14, "Mo(C6H6)*": 1.1, "cyclo[CCHCHCHCHCH]*": 1.0, "H*": 0.87}, "most_limiting_step": "Mo(C6H6)* → Mo(cyclo[CCHCHCHCHCH])* + H*, in the dose and purge of SiH2I2. Its barrier on the bare face is 2.02 eV. Made ten times faster both ways, it raises the growth a few cycles later from 0.071 to 0.15, the most of 15 tried that pile up no residue. Over the last 20 of 200 more cycles the mean growth is 0.12 with that haste, and 0.069 without."}}, "optB88-vdW": {"outcomes": {"50 to 200 °C": "no growth of MoSi2", "225 to 275 °C": "no growth of MoSi2, with solid SiC favoured", "300 to 350 °C": "self-limited growth, with solid SiC favoured", "375 to 650 °C": "self-limited growth"}, "°C": [100, 150, 200, 250, 300, 350, 400], "Mo in a cycle": [0, 0, 0, 0.0083, 0.21, 1.4, 2.6], "Si in a cycle": [0, 0, 0, 0.017, 0.42, 2.7, 5.2], "Mo from the precursor alone, with no sink for its carbon": [0, 0, 0, 0, 0, 0, 0], "Mo from the precursor alone, if its residues can form solids, and its carbon graphite, with no barrier": [0, 0, 0, 0, 0, 0, 0], "C left in broken ligands by its first dose": [7.8, 7.8, 7.8, 7.8, 7.9, 9.3, 15], "at_275_°C_where_the_cycles_give_no_growth": {"left_on_each_nm2": {"Si*": 14, "H*": 2.1, "Mo(C6H6)*": 1.8, "cyclo[CCHCHCHCHCH]*": 0.74}, "most_limiting_step": "Mo(C6H6)* → Mo(cyclo[CCHCHCHCHCH])* + H*, in the dose and purge of SiH2I2. Its barrier on the bare face is 1.93 eV. Made ten times faster both ways, it raises the growth a few cycles later from 0.046 to 0.15, the most of 16 tried that pile up no residue. Over the last 20 of 200 more cycles the mean growth is 0.11 with that haste, and 0.046 without."}}, "RPBE": {"outcomes": {"50 to 650 °C": "no growth of MoSi2"}, "°C": [100, 150, 200, 250, 300, 350, 400], "Mo in a cycle": [0, 0, 0, 0, 0, 0, 0], "Si in a cycle": [0, 0, 0, 0, 0, 0, 0], "Mo from the precursor alone, with no sink for its carbon": [0, 0, 0, 0, 0, 0, 0], "Mo from the precursor alone, if its residues can form solids, and its carbon graphite, with no barrier": [0, 0, 0, 0, 0, 0, 0], "C left in broken ligands by its first dose": [0, 0, 0, 0, 0, 0, 0], "at_400_°C_where_the_cycles_give_no_growth": {"left_on_each_nm2": {"Si*": 2.6, "I*": 0.61, "H*": 0.096}, "most_limiting_step": "Mo(C6H6)2* → Mo(cyclo[CCHCHCHCHCH])(C6H6)* + H*, in the dose and purge of Mo(C6H6)2. Its barrier on the bare face is 0.61 eV. Made ten times faster both ways, it raises the growth a few cycles later from 1.3e-05 to 0.00013, the most of 22 tried that pile up no residue. Over the last 20 of 200 more cycles the mean growth is 0.00013 with that haste, and 1.3e-05 without."}}, "rev-vdW-DF2, if every adsorbate crowds every other": {"50 to 250 °C": "no growth of MoSi2", "275 to 300 °C": "no growth of MoSi2, with solid SiC favoured", "325 to 550 °C": "no growth of MoSi2", "575 to 625 °C": "no growth of MoSi2, with solid SiC favoured", "650 °C": "no growth of MoSi2"}, "rev-vdW-DF2, if a metal atom can join or leave the film with one halogen, as at a kink": {"50 to 200 °C": "no growth of MoSi2", "225 to 275 °C": "no growth of MoSi2, with solid SiC favoured", "300 to 350 °C": "self-limited growth, with solid SiC favoured", "375 to 650 °C": "self-limited growth"}}, "one_simulated_cycle": {"about": "Cycle 100 of rev-vdW-DF2's simulation at 400 °C, on each nm². Only the largest amounts are given.", "doses": [{"dose": "Mo(C6H6)2", "gases_given_off_less_taken_up": {"C6H6(g)": 4.1, "Mo(C6H6)2(g)": -2.8, "H2(g)": 0.8}, "left_after_its_purge": {"Si*": 2.3, "cyclo[CCHCHCHCHCH]*": 1.5}, "change_in_solids": {"MoSi2(s)": 2.8}}, {"dose": "SiH2I2", "gases_given_off_less_taken_up": {"SiH2I2(g)": -12, "HI(g)": 11, "SiI2(g)": 6.7, "H2(g)": 5.9, "C6H6(g)": 1.5, "SiI4(g)": 0.036, "I2(g)": 0.012}, "left_after_its_purge": {"Si*": 8.0, "H*": 0.089}, "change_in_solids": {}}]}, "simulated_window_up_to_400_°C": {"rev-vdW-DF2": "375 to 400 °C", "r²SCAN+rVV10": "none", "optB88-vdW": "375 to 400 °C", "RPBE": "none", "agreement": "The functionals disagree on whether there is one.", "rev-vdW-DF2, if every adsorbate crowds every other": "none", "rev-vdW-DF2, if a metal atom can join or leave the film with one halogen, as at a kink": "375 to 400 °C", "what the precursor's own deposition leaves of each window if its carbon can also become graphite with no barrier": {"rev-vdW-DF2": "375 to 400 °C", "optB88-vdW": "375 to 400 °C"}, "caveat": "Within rev-vdW-DF2's window, a long dose of the precursor by itself favours solid C. It might go on decomposing on that solid, which the model can't show, so a real window may end far lower.", "solids_within_a_cycle": "At 400 °C rev-vdW-DF2 favours solid C after Mo(C6H6)2, by 0.57 eV an atom. The model keeps such atoms on top, for another dose to remove, so a real film may be less pure, or that solid.", "self-limited growth, without the window's other conditions": {"rev-vdW-DF2": "300 to 400 °C", "r²SCAN+rVV10": "350 to 400 °C", "optB88-vdW": "300 to 400 °C", "RPBE": "none"}}}